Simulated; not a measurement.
{"material": "Ba₀.₅Sr₀.₅GeO₃/KSbO₃ on Ba₀.₅Sr₀.₅GeO₃(001)", "family": "junctions of perovskite oxides", "design": {"substrate": "Ba0.5Sr0.5GeO3", "face": "001", "first": "Ba0.5Sr0.5GeO3", "second": "KSbO3"}, "method": "PAW at 520 eV. Each layer is relaxed in r²SCAN as a strained bulk crystal. Its band edges are those of a dielectric-dependent hybrid, which is PBE0 with its share of exact exchange set once to the inverse of the layer's electronic permittivity in r²SCAN. r²SCAN adds the shifts from a finer k-mesh and from spin–orbit coupling. The potentials at the atoms of an r²SCAN superlattice line up the two layers, whose middles are held while the interfaces relax, and the barriers are the mean of its two interfaces'.", "check_against_measurements": {"summary": "The barrier for holes was compared with five measured junctions (Schafranek et al., 2011; Treske et al., 2015; Baniecki et al., 2017; Kim et al., 2019; Hoffmann et al., 2026), which are too few for a verdict. Two of the five are photoemission values that their authors think 0.3 and 0.4 eV too small, and two more junctions were left out since laboratories disagree. Its mean error was 0.58 eV in a value, more than the measured values' mean size of 0.34 eV, and 0.43 eV in a change between two junctions, which beats predicting no change (0.73 eV) only through one of the five. Two barriers calculated as 1.1 eV were measured as 0.16 and 0.30 eV, and one calculated as −0.54 eV as 0.15 eV. HSE06, which hadn't been chosen beforehand, did better on the same five, with 0.37 eV in a value and 0.16 eV in a change. The barrier for electrons did worse than predicting no change, with a mean error of 1.2 eV on six junctions, whose values were derived from valence offsets and gaps, or from tunnelling fits that their authors call underestimates (Kim et al., 2017 and 2019; Cho et al., 2021). Alloys and the gaps are unchecked.", "properties": {"barrier for holes": {"bar": "missed, with too few cases, an error in a change of 0.43 eV, against a bar of 0.35 and 0.73 for predicting no change, and an error in a value of 0.58 eV, against a bar of 0.17", "least_change_taken_as_resolved": "0.75 eV"}}, "failed": {"barrier for electrons": "an error in a change of 0.83 eV, against a bar of 0.13 and 0.27 for predicting no change"}}, "no_result": "The superlattice has next to no gap in r²SCAN, so electrons cross between its layers, and its potential doesn't give the offsets.", "run_times": ["r²SCAN relaxation of a strained layer in the DFT code, 4 runs (20 atoms): 27 to 37 s each on 16 vCPUs (AMD EPYC, Intel Xeon).", "r²SCAN bands and permittivity of a strained layer in the DFT code, 2 runs (20 atoms): 62 to 95 s each on 16 vCPUs (AMD EPYC, Intel Xeon).", "r²SCAN relaxation of the superlattice (120 atoms): 214 s on 16 vCPUs (AMD EPYC)."]}